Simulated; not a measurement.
{"series": "Films of HfSi (FeB type) with diffuse faces", "what_changes": "the face and the current's direction", "about": "These values are gathered from the members' own records, and the series may have further members that aren't given here. A pair of members is compared in the methods that have both. The methods disagree on it if two put it in opposite orders, each by more than any stated margin, and it's otherwise too close to tell if one is within that margin. Signs are counted likewise. A percentage is null where the mean size is within the margin. Agreement between methods doesn't show that they're right.", "quantities": [{"quantity": "the resistivity at 10 nm and 295 K, in µΩ cm", "methods_and_checks": ["Plane-wave PAW DFT, on perfect crystals, each at its functional's own 0 K lattice. Each film or square line is a flawless single crystal at 295 K, with the bulk's bands, and with walls that are assumed to scatter every electron diffusely. Grain boundaries, liners, surface states and confinement are left out, so the narrowest widths only show that model's limit. It's solved in the relaxation-time approximation, in which each state takes the transport time of the nearest patch of the Fermi surface in the bulk's full Boltzmann solution for scattering by phonons. A mean is over 192 evenly spread orientations, as for long grains in series. This model passed its lab check on elemental metals' films. With diffuse faces the main method differed from 16 measured rises in resistivity of thin single-crystal films, of 6 elemental metals and nearly all from one laboratory, by 39% on average (12 too low), where our limit for passing is 50%, and gave about half of the one magnet's. It differed from 12 less certain values by a factor of 1.5 on average. An earlier study of this model missed a stricter limit on more films. Lines are unchecked. No compound has a firm check. The indices count a conventional cell whose a, b and c are 6.87, 3.77 and 5.23 Å."], "members": [{"member": "(001), with the current along [010]", "r²SCAN": 27.9, "PBEsol": 28.8, "RPBE": 30.9, "r²SCAN with spin–orbit coupling": 34.4}, {"member": "(001), with the current at right angles to [010]", "r²SCAN": 31.4, "PBEsol": 30.2, "RPBE": 34.3, "r²SCAN with spin–orbit coupling": 39.9}, {"member": "(100), with the current along [010]", "r²SCAN": 31.7, "PBEsol": 32.1, "RPBE": 34.8, "r²SCAN with spin–orbit coupling": 39.2}, {"member": "(100), with the current at right angles to [010]", "r²SCAN": 32.6, "PBEsol": 30.4, "RPBE": 35.3, "r²SCAN with spin–orbit coupling": 49.3}, {"member": "(010), with the current along [001]", "r²SCAN": 33.9, "PBEsol": 31.7, "RPBE": 36.5, "r²SCAN with spin–orbit coupling": 50.8}, {"member": "(010), with the current at right angles to [001]", "r²SCAN": 36.2, "PBEsol": 34.7, "RPBE": 39.0, "r²SCAN with spin–orbit coupling": 46.8}, {"member": "(110), with the current along [001]", "r²SCAN": 33.4, "PBEsol": 31.3, "RPBE": 36.0, "r²SCAN with spin–orbit coupling": 50.3}, {"member": "(110), with the current at right angles to [001]", "r²SCAN": 32.7, "PBEsol": 31.7, "RPBE": 35.3, "r²SCAN with spin–orbit coupling": 42.0}, {"member": "(101), with the current along [010]", "r²SCAN": 30.5, "PBEsol": 31.4, "RPBE": 33.5, "r²SCAN with spin–orbit coupling": 37.3}, {"member": "(101), with the current at right angles to [010]", "r²SCAN": 34.5, "PBEsol": 33.5, "RPBE": 37.3, "r²SCAN with spin–orbit coupling": 46.3}, {"member": "(011), with the current along [01-1]", "r²SCAN": 34.4, "PBEsol": 32.9, "RPBE": 37.0, "r²SCAN with spin–orbit coupling": 48.9}, {"member": "(011), with the current at right angles to [01-1]", "r²SCAN": 35.3, "PBEsol": 34.0, "RPBE": 38.1, "r²SCAN with spin–orbit coupling": 45.1}, {"member": "(111), with the current along [01-1]", "r²SCAN": 34.0, "PBEsol": 32.4, "RPBE": 36.6, "r²SCAN with spin–orbit coupling": 48.3}, {"member": "(111), with the current at right angles to [01-1]", "r²SCAN": 33.3, "PBEsol": 32.2, "RPBE": 36.1, "r²SCAN with spin–orbit coupling": 43.2}], "agreement": {"margin": 0.3, "all methods": {"on_each_member's_sign": {"agree": 14, "disagree": 0}, "on_each_pair's_order": {"agree": 49, "disagree": 34, "too_close_to_tell": 8}}, "PBEsol against r²SCAN": {"on_each_member's_sign": {"agree": 14, "disagree": 0}, "on_each_pair's_order": {"agree": 70, "disagree": 8, "too_close_to_tell": 13}, "mean_difference": -1.04, "mean_absolute_difference_as_percent_of_the_mean_size": 4.1, "mean_absolute_difference_in_changes_between_members_as_percent_of_their_mean_size": 48.1}, "RPBE against r²SCAN": {"on_each_member's_sign": {"agree": 14, "disagree": 0}, "on_each_pair's_order": {"agree": 86, "disagree": 0, "too_close_to_tell": 5}, "mean_difference": 2.78, "mean_absolute_difference_as_percent_of_the_mean_size": 8.4, "mean_absolute_difference_in_changes_between_members_as_percent_of_their_mean_size": 8.2}, "r²SCAN with spin–orbit coupling against r²SCAN": {"on_each_member's_sign": {"agree": 14, "disagree": 0}, "on_each_pair's_order": {"agree": 65, "disagree": 21, "too_close_to_tell": 5}, "mean_difference": 11.4, "mean_absolute_difference_as_percent_of_the_mean_size": 34.6, "mean_absolute_difference_in_changes_between_members_as_percent_of_their_mean_size": 184.6}}}]}